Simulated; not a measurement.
{"formula": "SmPS", "space_group": "Pnma", "property": "Bader charges", "method": {"name": "r²SCAN, with Bader's analysis of the density", "program": "our DFT code", "known_error": "In our tests on ten compounds of lanthanides with 4f in the core, our DFT code's charge on the lanthanide was 0.03 to 0.08 e higher than VASP's, and no other element's differed by more."}, "notes": ["A Bader charge is not an oxidation state: in a salt it's usually smaller, and in an alloy it also counts how the atoms share the space.", "Our own script averages the atoms' charges, and gives any maximum of the density on a bond between two like atoms of a non-metal or metalloid to those atoms.", "The remaining notes are on the crystal's structure and ground state.", "Sm is calculated as trivalent, with its 4f electrons held in the core, so their moment and levels are left out. Its PAW file is pslibrary's, regenerated with an added f projector that was set by agreement with VASP.", "Sm's empty 4f level may really lie below the conduction band, and narrow the gap."], "caution": "The crystal's structure or ground state is in some doubt; see the notes after the results.", "values": {"mean_charges_e": {"Sm": 1.86, "P": -0.56, "S": -1.3}, "mean_basin_volumes_Å3": {"Sm": 17.1, "P": 21.6, "S": 24.9}}, "structure": {"cell": {"a": 5.498, "b": 5.44, "c": 16.996}, "sites": [["Sm", "4c", 0.0151, 0.25, 0.1475], ["Sm", "4c", 0.4839, 0.25, 0.8623], ["P", "8d", 0.1988, 0.5424, 0.9972], ["S", "4c", 0.0112, 0.25, 0.3169], ["S", "4c", 0.4852, 0.25, 0.6892]], "relaxed_in": "r²SCAN", "starting_structure": "a calculated one from the Materials Project"}, "ground_state": {"method": "r²SCAN", "program": "our DFT code", "energy_above_hull_meV_per_atom": 0, "magnetic_order_without_4f_moments": "none"}, "notes_on_the_results": {"notes": ["The remaining notes are on the crystal's structure and ground state.", "Learned potentials relaxed some other structures of this formula and put them higher, and DFT didn't calculate them, so one may still be lower.", "At its size, the gap in r²SCAN is typically 20 to 40% too narrow, by our tests, and can be under half the real one."]}, "run_times": {"this_property": ["Our DFT code, r²SCAN single point with Bader charges (24 atoms, 100 k-points): 15 s on 16 vCPUs (AMD EPYC)."]}}